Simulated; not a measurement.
{"formula": "YAuO3", "space_group": "Pbcm", "property": "Seebeck coefficient against doping and temperature", "of": {"carriers": "holes"}, "method": {"name": "Boltzmann equation at a constant relaxation time, on r²SCAN's bands with spin–orbit coupling", "program": "The DFT code and BoltzTraP2 26.3.1", "known_error": "In our only tests with gaps over 1 eV in r²SCAN, on three oxides and TiCoSb, whose gaps reach 2.2 eV, it fell short of all 14 measured coefficients, typically by a third. Our checks add no k-points between the lines that a note describes, so a value can occasionally be off by several times what they show, above all where many bands cross near an edge, as in a supercell."}, "notes": ["Each mass is that of one parabolic band with as many holes and the same conductivity or Seebeck coefficient.", "The values without an axis are for grains of all orientations side by side.", "While one sign of carrier conducts, the coefficient depends on how the relaxation time changes with energy, and not on its length. The second set of values has scattering in proportion to the density of states, which in doped crystals missed measurements by more, nearly always falling short, and sometimes had the wrong sign.", "Doping only moves the Fermi level in the static crystal's bands, which is crude at 10²¹ per cm³. Phonon drag and polarons are left out, and whether the crystal can be so doped or so heated isn't calculated.", "The remaining notes are on the crystal's structure and ground state.", "In our tests on compounds of Rh, Ir, Pd, Pt or Au with oxygen or a halogen, the gap in r²SCAN was typically 30 to 50% narrower than HSE06's, which may itself be too wide."], "caution": "Some of these results are doubtful; see the notes after them.", "structure": {"cell": {"a": 3.788, "b": 12.748, "c": 5.537}, "sites": [["Y", "4d", 0.2372, 0.0765, 0.25], ["Au", "4d", 0.4426, 0.8305, 0.25], ["O", "4c", 0.2939, 0.25, 0], ["O", "8e", 0.2443, 0.5758, 0.0003]], "relaxed_in": "r²SCAN", "starting_structure": "a calculated one from the Alexandria database"}, "values": {"net_doping_per_cm3": [1e+18, 1e+19, 1e+20, 1e+21], "seebeck_coefficient_microvolt_per_K": {"300 K": [710, 512, 317, 137], "600 K": [781, 583, 385, 188], "900 K": [814, 616, 417, 219]}, "seebeck_coefficient_with_scattering_by_density_of_states_microvolt_per_K": {"300 K": [629, 431, 239, 90], "600 K": [734, 536, 339, 153], "900 K": [781, 583, 385, 190]}, "seebeck_coefficient_by_axis_microvolt_per_K": {"a": {"300 K": [674, 476, 284, 129], "600 K": [790, 591, 395, 209], "900 K": [843, 645, 447, 254]}, "b": {"300 K": [708, 510, 314, 130], "600 K": [769, 571, 372, 174], "900 K": [799, 601, 402, 203]}, "c": {"300 K": [716, 518, 323, 144], "600 K": [790, 592, 394, 198], "900 K": [822, 624, 425, 227]}}, "conductivity_over_relaxation_time_1e18_per_ohm_m_s": {"300 K": [0.012, 0.12, 1.2, 10], "600 K": [0.0087, 0.087, 0.86, 7.9], "900 K": [0.0066, 0.066, 0.65, 6.1]}, "conductivity_over_relaxation_time_by_axis_1e18_per_ohm_m_s": {"a": {"300 K": [0.0019, 0.019, 0.18, 1.3], "600 K": [0.0012, 0.012, 0.12, 1.1], "900 K": [0.001, 0.01, 0.1, 0.97]}, "b": {"300 K": [0.016, 0.16, 1.6, 14], "600 K": [0.011, 0.11, 1.1, 9.8], "900 K": [0.0079, 0.079, 0.78, 7.1]}, "c": {"300 K": [0.018, 0.18, 1.8, 16], "600 K": [0.014, 0.14, 1.4, 13], "900 K": [0.011, 0.11, 1.1, 10]}}, "fermi_level_below_the_valence_band_top_eV": {"300 K": [-0.14, -0.09, -0.02, 0.05], "600 K": [-0.36, -0.24, -0.12, 0.01], "900 K": [-0.59, -0.41, -0.23, -0.04]}, "conductivity_mass_in_electron_masses": {"300 K": [2.3, 2.3, 2.4, 2.7], "600 K": [3.2, 3.2, 3.3, 3.6], "900 K": [4.3, 4.3, 4.3, 4.6]}, "seebeck_mass_in_electron_masses": {"300 K": [5.4, 5.4, 5.4, 5.4], "600 K": [4.6, 4.6, 4.6, 4.3], "900 K": [4.0, 4.0, 4.0, 3.8]}, "highest_power_factor_over_relaxation_time_1e10_W_per_m_K2_s": {"300 K": 20, "600 K": 28, "900 K": 29}, "doping_at_that_power_factor_per_cm3": {"300 K": 7e+20, "600 K": 1e+21, "900 K": 1e+21}, "seebeck_coefficient_at_that_power_factor_microvolt_per_K": {"300 K": 166, "600 K": 188, "900 K": 219}, "gap_of_these_bands_eV": 2.47}, "ground_state": {"method": "r²SCAN", "program": "dft", "energy_above_hull_meV_per_atom": 0, "magnetic_order": "none"}, "notes_on_the_results": {"notes": ["The bands have a gap of 2.47 eV, against a gap of 2.50 eV without spin–orbit coupling.", "The sums count the calculated bands' states within 1.2 eV of the band edges, with BoltzTraP2's limit on the Fermi function's argument (fd._FD_XMAX) set to 60. For the second set, our script finds the mean squared velocity at each energy in bins of 0.005 meV, on up to eight randomly shifted k-meshes.", "BoltzTraP2 interpolated the bands from 1,007 k-points that symmetry leaves distinct, and misses further points near the edges by about 1 meV. The crystal's lattice planes lie up to 12.7 Å apart, so each k-point near a band edge was put on a line of 16 across the zone, at right angles to those planes. As a check, the sums were repeated with lines of half as many, and with a Fourier series that is smoother from one line to the next, each time with other random shifts. That changes the given tables of Seebeck coefficients and conductivities by 1% or less, with a coefficient's size taken as at least 86 μV/K and at most 500.", "The highest power factor is sought among the dopings of 10¹⁷ to 10²¹ per cm³ that give the coefficient the carriers' own sign, and leave the Fermi level within 0.5 eV of the gap. At 600 and 900 K it is still rising at one of those limits."]}, "run_times": {"this_property": ["r²SCAN+SOC single point with band energies, 4 runs (20 atoms, 32 k-points): from 12 s (bands at 4 k-points) to 2.0 min (bands at 130 k-points) on 16 vCPUs, summing to 3.5 min.", "r²SCAN+SOC single point with band energies, 4 runs (20 atoms, 32 k-points): from 2.5 min to 5.0 min (both of those: bands at 180 k-points) on 16 vCPUs (Intel Xeon), summing to 15 min.", "BoltzTraP2, band interpolation and Boltzmann transport, 3 runs (20 atoms, 16 bands): from 33 s (541 irreducible k-points) to 41 s (1,007 irreducible k-points) on 4 vCPUs (Intel Xeon), summing to 1.9 min.", "Together these used 5.2 vCPU-hours."]}}